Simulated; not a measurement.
{"formula": "BiCuS", "space_group": "P1", "property": "dielectric response", "method": {"name": "r²SCAN perturbation theory, at 0 K", "program": "dft", "known_error": "In our tests against measurements, in r²SCAN, electronic permittivities were typically 5% off (81 crystals)."}, "notes": ["HSE06, or a U, can also open a gap in a crystal that is really a metal, and an insulator's response then doesn't apply to it.", "The remaining notes are on the crystal's structure and ground state.", "r²SCAN puts Cu's and Ag's filled d levels too high, so such a compound's gap is typically 0.6 to 1.1 eV too narrow, and can close."], "values": {"static_permittivity": null, "electronic_permittivity": null, "ionic_permittivity": null, "refractive_index": null, "principal_refractive_indices": null, "birefringence": null, "reflectance_below_the_gap": null, "electronic_polarisability_Å3_per_formula_unit": null, "static_permittivity_tensor": null, "electronic_permittivity_tensor": null, "born_charges_e": null, "infrared_active_frequencies_cm-1": null, "permittivity_that_each_adds": null, "other_optical_frequencies_cm-1": null, "highest_polar_longitudinal_frequency_cm-1": null}, "structure": {"cell": {"a": 4.073, "b": 5.818, "c": 6.306, "alpha": 82.97, "beta": 90.94, "gamma": 75.44}, "sites": [["Bi", "1a", 0, 0, 0], ["Bi", "1a", 0.4643, 0.0739, 0.6378], ["Cu", "1a", 0.3415, 0.5034, 0.2399], ["Cu", "1a", 0.8415, 0.5571, 0.7439], ["S", "1a", 0.3313, 0.5657, 0.5884], ["S", "1a", 0.86, 0.4411, 0.1035]], "relaxed_in": "r²SCAN", "starting_structure": "a calculated one from the Alexandria database"}, "ground_state": {"method": "r²SCAN", "program": "dft", "energy_above_hull_meV_per_atom": 75, "magnetic_order": "none"}, "notes_on_the_results": {"notes": ["No permittivity is given. In r²SCAN the crystal has no gap, so it screens a steady field completely.", "The crystal has no gap in r²SCAN, and a separate run found one of 0.13 eV in HSE06. Band gap in HSE06, with spin–orbit coupling: none, or under 0.05 eV, against 0.13 eV without it.", "The remaining notes are on the crystal's structure and ground state.", "Spin–orbit coupling takes the ground state's density of states at the Fermi level from 0.09 to 0.19 per eV per atom."]}}